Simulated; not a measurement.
{"formula": "BaZrO3", "space_group": "R-3c", "property": "point defect", "of": {"defect": "K on Ba's site"}, "method": {"name": "r²SCAN supercell at one k-point, searched from several starting structures in PBEsol, corrected for its size, and set against HSE06's band edges", "program": "VASP 6.6.1, with our DFT code for the band edges and the permittivity, and pydefect 0.10.1 for the correction", "known_error": "Twenty-four acceptors' levels were 0.26 eV from measured ones on average, and mostly too deep; formation energies were 0.5 eV off for Schottky and Frenkel pairs, nearly all in halides, and a like calculation of neutral oxygen vacancies was 0.8 eV off."}, "notes": ["Charges from +1 to −1 were calculated, in a supercell of 60 atoms whose images lie 10.3 Å apart. There, at one mean-value k-point, away from Γ, VASP relaxed eight defect structures with PBEsol, and then, with r²SCAN, the best at each charge that the defect held. A relaxation stops, often at its first step in the second functional, once it is predicted to gain under 4 meV more in the first or 8 meV in the second, and that gain is counted. One that runs out of steps may have up to 50 meV left. The size correction (after Kumagai and Oba) uses a static permittivity of 53 to 54 by axis.", "The remaining notes are on the crystal's structure and ground state.", "The gap in r²SCAN is typically 20 to 30% too narrow, by our tests."], "caution": "Some of these results are doubtful; see the notes after them.", "values": {"host_band_gap_eV": 4.7, "stable_charges": [-1], "further_charges_may_be_stable": true, "transition_levels": [], "formation_energy_with_fermi_level_at_valence_band_top_eV": {"-1": 1.66}, "formation_energy_with_fermi_level_in_mid_gap_eV": -0.69, "growth_for_these_energies": {"favours_the_defect": "most", "chemical_potentials_from_elements_at_0_K_eV": {"K": -1.73, "Ba": -5.3}, "in_equilibrium_with": ["O₂ gas at 1000 K and 1 bar", "solid K₂ZrO₃ from the Materials Project", "solid K₄Zr₅O₁₂ from the Materials Project"]}}, "structure": {"cell": {"a": 5.947, "c": 14.564}, "sites": [["Ba", "6a", 0, 0, 0.25], ["Zr", "6b", 0, 0, 0], ["O", "18e", 0.4921, 0, 0.25]], "relaxed_in": "r²SCAN", "starting_structure": "a calculated one from the Open Quantum Materials Database"}, "ground_state": {"method": "r²SCAN", "program": "our DFT code", "energy_above_hull_meV_per_atom": 0, "magnetic_order": "none"}, "notes_on_the_results": {"notes": ["Aligned by the mean electrostatic potential, HSE06's valence-band top lies 0.72 eV below r²SCAN's, and its conduction-band bottom 0.29 eV above r²SCAN's, whose gap is 3.69 eV with the supercell's settings. Unless it is said below, a deep level stays put while those edges move, so its depth changes by that edge's shift.", "It isn't known whether the defect can turn positive.", "At a charge of −1, it has 12 O at 2.99 to 3.08 Å and 8 Zr at 3.62 Å, where Ba had 12 O at 2.93 to 3.02 Å and 8 Zr at 3.64 Å. At a charge of 0 the defect has the localised hole. 64% of its orbital is on one O, with 15% in all on two more O nearby. The first O's 2 bonds to Zr, of 2.09 Å, lengthen by 0.11 Å, its 3 bonds to Ba, of 2.91 to 3.02 Å, change by between −0.02 and +0.11 Å, and its bond to K, of 3.03 Å, shortens by 0.05 Å.", "At a charge of +1 it or the atoms near it can rearrange, but the best such structure that was found misses being stable by 0.01 eV where it comes nearest: it has 11 O at 2.64 to 3.20 Å, where Ba had 12 O at 2.93 to 3.02 Å (of which 1 O is now 3.25 Å away), and 2 O atoms have moved 0.7 to 0.9 Å off their sites, and two O have formed a bond of 1.53 Å.", "The following capture's numbers are only for information, and aren't settled, since the energy of one of its two charges isn't. At a charge of 0 the defect can capture an electron from the conduction-band bottom, which frees 4.23 eV. The atoms then move, by 2.5 amu^½ Å in mass-weighted distance, and give 1.05 eV to phonons, so the emission peaks at 3.18 eV. Of that relaxation, 0.39 eV is the correction for the cell's size, mostly for the ions' polarisation beyond it. The motion and its forces are only those within the cell. By the forces that set off that motion, the phonons' mean energy is 51 meV, and so the Huang–Rhys factor is 21. That makes the band 0.54 eV wide at half its height in the cold, and 0.63 eV at 300 K. The two states' parabolas cross 2.4 eV up, which is the classical barrier to capture without light. Any error in HSE06's gap passes into these energies.", "A hole traps itself beside it by 0.47 eV, and in the perfect crystal by 0.37 eV, so the defect hardly binds it, and the energy and levels at a charge of 0 aren't counted.", "These numbers aren't settled, and are only for information. With the Fermi level at the valence-band top, the formation energy came out at 1.20 eV at a charge of +1 and 1.19 eV at 0. A localised carrier's energy is from an orbital of the distorted cell without it, and moves with its band edge from r²SCAN to HSE06. Counted from the valence-band top, the runs put the level (0/−1) at 0.47 eV.", "O₂ is taken as no richer than at 1000 K and 1 bar, and all else is at 0 K. With the Fermi level less than 3.04 eV below the conduction-band bottom its energy is below zero, so it would form until it had pushed the Fermi level back.", "Only the nearest neighbours are listed, so longer bonds may be left out. HSE06 often makes so wide a gap too narrow, by a few tenths of an eV or, in the widest, by over 2 eV, so levels may lie further from one edge or both than is given, and one just inside the true gap may be missed. The edges' error also passes into the formation energies of charged states, and of those with a shallow or localised carrier.", "The remaining notes are on the crystal's structure and ground state.", "The crystal's structure is within 0.1 Å of space group Pm-3m."]}, "run_times": {"this_property": ["Our DFT code, r²SCAN single point, 2 runs (10 atoms): 6 s (4×4×4 k-mesh) and 10 s (7×7×7 k-mesh) on 4 vCPUs (AMD EPYC).", "Our DFT code, HSE06 single point (10 atoms, 50 k-points): 11 s on 16 vCPUs (AMD EPYC).", "Our DFT code, r²SCAN single point with band energies (10 atoms, 5×5×5 k-mesh, bands at 4 k-points): 7 s on 4 vCPUs (AMD EPYC).", "Our DFT code, r²SCAN DFPT Γ-point phonons, permittivity and Born charges with their ground state (10 atoms, 4×4×4 k-mesh, further k-points of its own for the field's response): 14 s on 16 vCPUs (AMD EPYC).", "pydefect, finite-size charge corrections, 16 runs: 2 to 4 s each on 4 vCPUs (AMD EPYC), summing to 41 s.", "Its runs, timed or not, include those on the perfect crystal, and any on an element, but not those behind its hull of competing phases."]}}